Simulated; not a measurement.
{"formula": "Ba3ZnON2", "space_group": "P4/mmm", "property": "doping limits", "method": {"name": "r²SCAN supercells of the charged native defects, at one k-point, relaxed in VASP, given their energies by single points in our DFT code, corrected for their size, and set against HSE06's band edges", "program": "VASP 6.6.1 for the supercells' structures, with our DFT code for their energies, our DFT code for the band edges and the permittivity, and pydefect 0.10.1 for the correction", "known_error": "Where two crystals' limits differed by 0.75 eV or more, the one with the lower value had reached the higher measured carrier density in 26 of 26 p-type pairs, mostly against three oxides, and 36 of 47 n-type ones, and in wide gaps the limits can be too hopeful by 0.7 eV or more. Those tests had VASP's energies for the supercells, and not our DFT code's. The cells weren't relaxed again in our DFT code, which would usually change the energies only slightly."}, "notes": ["The limits are from vacancies of Ba, Zn, O and N; interstitial Ba, Zn, O and N; the antisites O on N, O on Ba, O on Zn, N on Ba, N on Zn, Ba on O, Ba on N, Zn on O, Zn on N and N on O. Net charges are in brackets, with any spin. With its electrons paired, each is taken at its usual charges, or, if it has none, at growing charges of both signs, up to one that is too great for it, and beyond 4 only as far as its ions' full charges lead. Unpaired electrons are tried where one of those states has a level for them. A listed state needn't be the defect's stable one anywhere in the gap, and at a high charge may include carriers that the host traps beside it. The supercell has 56 atoms, and its images lie 11.6 Å apart. There, at one mean-value k-point, away from Γ, VASP relaxed 158 defect structures with PBEsol, and then, with r²SCAN, each defect's best at each charge that it held. A relaxation stops, often at its first step in the second functional, once it is predicted to gain under 4 meV more in the first or 8 meV in the second, and that gain is counted. One that runs out of steps may have up to 50 meV left. The size correction (after Kumagai and Oba) uses a static permittivity of 53 to 56 by axis.", "A limit is the Fermi level at which the first of these native defects costs nothing, and says nothing of whether a dopant dissolves or is shallow."], "values": {"host_band_gap_eV": 1.29, "p_type_limit_above_valence_band_eV": 1.02, "n_type_limit_below_conduction_band_eV": 0.03, "growth_for_these_limits": "the best for each doping"}, "structure": {"cell": {"a": 4.107, "c": 9.167}, "sites": [["Ba", "1a", 0, 0, 0], ["Ba", "2h", 0.5, 0.5, 0.2818], ["Zn", "1b", 0, 0, 0.5], ["O", "1c", 0.5, 0.5, 0], ["N", "2g", 0, 0, 0.3011]], "relaxed_in": "r²SCAN", "starting_structure": "a calculated one from the Materials Project"}, "ground_state": {"method": "r²SCAN", "program": "our DFT code", "energy_above_hull_meV_per_atom": 9, "magnetic_order": "none"}, "notes_on_the_results": {"notes": ["Aligned by the mean electrostatic potential, HSE06's valence-band top lies 0.48 eV below r²SCAN's, and its conduction-band bottom 0.21 eV above r²SCAN's, whose gap is 0.60 eV with the supercell's settings. The chemical potentials are bounded by the crystal's competing phases, calculated in our DFT code with r²SCAN at 0 K, and by N₂ and O₂ at 1000 K and 1 bar, with free energies from CODATA and the NIST-JANAF tables. Any lower form of its own formula is ignored. These energies put the crystal 9 meV per atom above its competing phases of other formulas, which is within the functional's error, so it is taken as level with them, which narrows the chemical potentials' range or fixes them.", "The formation energies and limits are from single points in our DFT code with r²SCAN, at the same k-point, on the structures that VASP relaxed in that functional. The elements' energies are our DFT code's too, as the chemical potentials are. The structures, the spins and the orbitals that decide which states count are VASP's. So are r²SCAN's own gap and band edges above.", "p-type limit: 1.02 eV, counted from the valence-band top into the gap. With the Fermi level there, the N vacancy (+) costs nothing. This is with chemical potentials, counted from the elements at 0 K, of −0.39 eV for Ba, −0.23 eV for Zn, −5.13 eV for O and −1.03 eV for N, in equilibrium with N₂ gas at 1000 K and 1 bar, solid BaO from the Materials Project, solid Ba₂ZnN₂ from the Materials Project and solid BaZn₅ from the Materials Project.", "In that growth, with the Fermi level at the valence-band top, the formation energies, in the order in which the donors would pin it, are −1.02 eV for the N vacancy (+), −0.47 eV for the O vacancy (+, spin 1/2), −0.40 eV for O on N (+), −1.13 eV for N on Zn (3+), −0.66 eV for the O vacancy (2+), −0.58 eV for Zn on N (3+), −0.23 eV for Ba on O (4+), −0.10 eV for N on Zn (2+, spin 1/2), −0.11 eV for Ba on N (3+), 0.19 eV for Zn on N (2+, spin 1/2), 0.30 eV for Ba on O (3+, spin 1/2), 0.42 eV for interstitial Zn (2+), 0.68 eV for interstitial N (3+), 0.79 eV for interstitial Ba (2+), 0.58 eV for N on Zn (+), 1.21 eV for interstitial N (2+, spin 1/2), 1.23 eV for Zn on O (2+), 1.08 eV for Zn on N (+), 3.10 eV for Ba on O (2+), 1.60 eV for interstitial N (+), 5.08 eV for O on Zn (3+, spin 1/2), 2.02 eV for Zn on O (+, spin 1/2), 5.13 eV for O on Zn (2+, spin 1), 3.47 eV for Ba on N (+), 3.71 eV for N on Ba (+) and 5.30 eV for O on Zn (+, spin 1/2). Around the N vacancy (+), its nearest Zn (at first 1.82 Å away) moves about 0.05 Å inwards.", "n-type limit: 0.03 eV, counted from the conduction-band bottom into the gap. With the Fermi level there, N on O (−) costs nothing. By HSE06's edges that is too near the edge to tell whether n-type doping is hindered. This is in the same growth.", "In that growth, with the Fermi level at the conduction-band bottom, the formation energies, in the order in which the acceptors would pin it, are −0.03 eV for N on O (−), 1.48 eV for the Ba vacancy (2−), 2.33 eV for interstitial N (3−), 2.59 eV for N on Zn (3−), 1.89 eV for interstitial O (2−), 4.08 eV for O on Ba (4−), 5.34 eV for N on Ba (5−), 3.23 eV for Zn on N (3−), 2.20 eV for the Zn vacancy (2−), 3.35 eV for N on Ba (3−), 2.41 eV for interstitial N (2−, spin 1/2), 5.18 eV for N on Ba (4−, spin 1/2), 2.61 eV for N on Zn (2−, spin 1/2), 2.82 eV for Zn on N (2−, spin 1/2), 1.42 eV for interstitial N (−), 3.34 eV for N on Ba (2−, spin 1/2), 4.35 eV for O on Zn (2−), 2.26 eV for N on Zn (−, spin 1), 2.34 eV for Zn on N (−, spin 1), 2.39 eV for the Zn vacancy (−, spin 1/2), 5.08 eV for Ba on O (2−), 2.66 eV for interstitial O (−, spin 1/2), 5.78 eV for O on Ba (2−), 3.13 eV for Zn on O (−, spin 3/2), 3.27 eV for N on Ba (−), 4.47 eV for O on Zn (−, spin 1/2) and 6.57 eV for O on Ba (−, spin 1/2). Where a defect costs more at a greater charge, by these energies it never takes that charge with the Fermi level in the gap. N on O (−) has 6 Ba at 2.61 to 2.87 Å, where O had 6 Ba at 2.58 to 2.90 Å.", "The N vacancy (3+), the N vacancy (2+), O on Ba (2+), O on Ba (+), O on Zn (4+), N on Ba (3+), N on Ba (2+), N on Zn (4+), Ba on N (5+), Ba on N (4+), Zn on O (4+), Zn on O (3+), Zn on N (5+) and Zn on N (4+) are left out, since each doesn't hold that charge here, and takes electrons from the valence band or from distant atoms. Ba on N (2+), the N vacancy (3−), the N vacancy (−), the N vacancy (2−), O on Zn (4−), O on Zn (3−), N on Zn (5−), N on Zn (4−), Ba on O (4−), Ba on O (−), Ba on O (3−), Ba on N (−) and Zn on O (2−) are left out, since each doesn't hold that charge here, and gives electrons to the conduction band or to distant atoms. Whether a defect holds a charge was tested only in PBEsol or r²SCAN, so a state that is left out might be held with the Fermi level between r²SCAN's band edge and HSE06's. The n-type limit lies beyond r²SCAN's own band edge, so such a state could pin the Fermi level sooner. A hole or an electron in a wide orbital that is made of a band's own states is taken to move with that band's edge from r²SCAN to HSE06. The formation energies above include that change, which is 0.42 eV for Ba on N (+), 0.21 eV for N on Zn (2−, spin 1/2), 0.42 eV for Zn on O (−, spin 3/2), 0.21 eV for Zn on N (−, spin 1), 0.85 eV for Zn on N (3−) and 0.64 eV for Zn on N (2−, spin 1/2).", "The remaining notes are on the crystal's structure and ground state.", "At its size, the gap in r²SCAN is typically 20 to 40% too narrow, by our tests, and can be under half the real one."]}, "run_times": {"this_property": ["Our DFT code, r²SCAN single point (7 atoms, 64 k-points): 7 s on 4 vCPUs (Intel Xeon).", "Our DFT code, HSE06 single point with band energies (7 atoms, 147 k-points, bands at 2 k-points): 57 s on 16 vCPUs (Intel Xeon).", "Our DFT code, r²SCAN single point with band energies (7 atoms, 128 k-points, bands at 4 k-points): 9 s on 4 vCPUs (Intel Xeon).", "Our DFT code, r²SCAN DFPT Γ-point phonons, permittivity and Born charges with their ground state (7 atoms, 256 k-points, further k-points of its own for the field's response): 50 s on 16 vCPUs (AMD EPYC).", "Our DFT code, r²SCAN DFPT Γ-point phonons with their ground state (7 atoms, 968 k-points): 51 s on 16 vCPUs (AMD EPYC).", "pydefect, finite-size charge corrections, 215 runs: 1 to 5 s each on 4 vCPUs, summing to 8.4 min.", "Our DFT code, r²SCAN single point, 54 runs (1 k-point): from 14 s (56 atoms, charged cell) to 3.1 min (56 atoms, spin-polarised, charged cell) on 4 vCPUs (Intel Xeon), summing to 41 min.", "Its runs, timed or not, include those on the perfect crystal, and any on an element, but not those behind its hull of competing phases."]}}